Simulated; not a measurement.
{"formula": "Nb2Mn3Ru", "space_group": "C2", "property": "magnetic ground state among collinear orders", "method": {"name": "r²SCAN", "program": "dft", "known_error": "On metals of V to Ni other than oxides and halides in our tests, it told rightly whether a magnet has a net moment or is an antiferromagnet in 82 of 96, made strong magnets' net moments 14% too large on average, and gave moments to 13 of 22 that have no magnetic order. Its competing phases and elements may have used any of our builds. Put on one zero, their energies agreed within 0.13 meV per atom in nine of ten, but about one magnetic run in fifty ended in another state."}, "notes": ["The moments are spins alone, and a site's is that within a sphere whose radius is about 0.4 of its atom's shortest bond.", "A label such as Mn2 counts that element's sites, in the structure's order.", "Plain r²SCAN's moments in the antiferromagnetic metals that we tested were about right where the measured ones are large, but 1 to 2 μB too high where those are about 2 μB or less. Plain r²SCAN also gives moments, small or large, to many metals that have no magnetic order.", "r²SCAN's large moments on Mn made several metals' volumes over 5% too large in our tests."], "caution": "Some of these results are doubtful; see the notes after them.", "structure": {"cell": {"a": 8.688, "b": 4.955, "c": 5.026, "beta": 124.52}, "sites": [["Nb", "4c", 0.1229, 0, 0.3721], ["Mn", "2a", 0, 0.5059, 0], ["Mn", "4c", 0.2458, 0.2691, 0.0036], ["Ru", "2b", 0, 0.5183, 0.5]], "relaxed_in": "r²SCAN", "starting_structure": "a calculated one from the Alexandria database"}, "values": {"magnetic_order": "antiferromagnetic", "kind_of_order_is_decided_in_this_method": true, "net_moment_μB_per_formula_unit": 0.0, "site_moments_μB": {"Mn2": [3.02, -3.02], "Mn1": [2.99, -2.99]}, "list_of_orders": [{"order": "spins opposed in none of the Mn–Mn pairs at 2.51 Å, all at 4.31 Å and none at 4.34 Å", "energy_meV_per_magnetic_atom": -51}, {"order": "spins opposed in 2/3 of the Mn–Mn pairs at 2.51 Å, 2/3 at 4.31 Å and 2/3 at 4.34 Å", "energy_meV_per_magnetic_atom": -49}, {"order": "the ground state's order (spins opposed in 2/3 of the Mn–Mn pairs at 2.51 Å, 2/3 at 4.31 Å and 1/3 at 4.34 Å)", "energy_meV_per_magnetic_atom": -42}, {"order": "spins opposed in 1/3 of the Mn–Mn pairs at 2.51 Å, 2/3 at 4.31 Å and 2/3 at 4.34 Å", "energy_meV_per_magnetic_atom": -30}, {"order": "parallel spins on Mn with Nb opposed", "energy_meV_per_magnetic_atom": 0}]}, "ground_state": {"method": "r²SCAN", "program": "dft", "energy_above_hull_meV_per_atom": 31}, "notes_on_the_results": {"notes": ["By their coarse meshes of k-points, the list's energies can be several meV off.", "The crystal's relaxation began in space group C2/m with 6 atoms in the primitive cell, and didn't keep that symmetry.", "The crystal lies 31 meV per atom above another structure of this formula, one from OQMD in space group P6_3/mmc.", "Spins are opposed in all of the Mn1–Mn2 pairs at 2.43 Å and in all of the Mn2–Mn2 pairs at 2.48 Å.", "This is the lowest state found from ten collinear starts. The list's distances and energies, per Mn, are from rougher runs with fewer k-points, on the structure relaxed from parallel spins. With the two compared states relaxed and with the full k-points, this state lies 78 meV per Mn below the state whose large Mn spins are parallel. The order that is lowest in the list ends 19.1 meV per Mn above this one. The list leaves out further states, from −28 up.", "By our own fit to the orders' energies, the couplings compete. So a non-collinear order, which this search leaves out, may be lower.", "The starting and relaxed structures are both distorted forms of one more symmetric crystal, but about different axes of it. The given structure, and any values by direction, are those of one domain of that distortion. A mixture of domains, or warmth, could average the distortion out."]}}